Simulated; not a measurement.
{"formula": "Rb3CaHg2Br9", "space_group": "P-3m1", "property": "electric field gradients and quadrupole couplings", "method": {"name": "r²SCAN+rVV10", "program": "dft", "known_error": "These runs use's own PAW data, which differ from the ground state's."}, "notes": ["The gradients are for atoms at rest. Vzz is the tensor's principal value of largest size. A coupling is the size of eQVzz/h, for the isotope's tabulated quadrupole moment Q (Stone, IAEA, INDC(NDS)-0833, 2021). A site's number counts its element's sites in the structure's order.", "Spin–orbit coupling is left out, which can move the gradients at and beside Hg. In our tests it moved some heavy elements' by next to nothing, and Bi's in Bi₂Se₃ by over half.", "We haven't compared a gradient at Hg with measurement, so the known error doesn't cover it."], "caution": "The crystal's structure or ground state is in some doubt; see the notes after the results.", "values": {"sites": {"Rb1": {"Vzz_1e21_V_per_m2": 0.015, "asymmetry": 0.0, "isotope": "87Rb", "quadrupole_coupling_size_MHz": 0.047, "highest_NQR_line_MHz": 0.024}, "Rb2": {"Vzz_1e21_V_per_m2": 0.0}, "Ca": {"Vzz_1e21_V_per_m2": 0.08, "asymmetry": 0.0, "isotope": "43Ca", "quadrupole_coupling_size_MHz": 0.079, "highest_NQR_line_MHz": 0.017}, "Hg": {"Vzz_1e21_V_per_m2": -0.125, "asymmetry": 0.0, "Vzz_axis": "along c", "isotope": "201Hg", "quadrupole_coupling_size_MHz": 1.17, "highest_NQR_line_MHz": 0.583}, "Br1": {"Vzz_1e21_V_per_m2": 35.8, "asymmetry": 0.01, "isotope": "79Br", "quadrupole_coupling_size_MHz": 268, "highest_NQR_line_MHz": 134}, "Br2": {"Vzz_1e21_V_per_m2": 20.1, "asymmetry": 0.01, "isotope": "79Br", "quadrupole_coupling_size_MHz": 150, "highest_NQR_line_MHz": 75.2}}}, "structure": {"cell": {"a": 7.86, "c": 9.629}, "sites": [["Rb", "1a", 0, 0, 0], ["Rb", "2d", "1/3", "2/3", 0.3281], ["Ca", "1b", 0, 0, 0.5], ["Hg", "2d", "1/3", "2/3", 0.8363], ["Br", "3e", 0.5, 0, 0], ["Br", "6i", 0.1683, 0.8317, 0.6691]], "relaxed_in": "r²SCAN+rVV10", "starting_structure": "a calculated one from the Alexandria database"}, "ground_state": {"method": "r²SCAN+rVV10", "program": "dft", "energy_above_hull_meV_per_atom": 62, "magnetic_order": "none"}, "notes_on_the_results": {"notes": ["At Rb2, Vzz is under 0.005 in size, and is counted as zero.", "The remaining notes are on the crystal's structure and ground state.", "At its size, the gap in r²SCAN+rVV10 is typically 20 to 40% too narrow, by our tests, and can be under half the real one."]}, "run_times": {"this_property": ["r²SCAN+rVV10 single point with electric field gradients (15 atoms, 100 k-points): 39 s on 4 vCPUs (Intel Xeon)."]}}